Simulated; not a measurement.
{"formula": "Ac6WO12", "space_group": "R-3", "property": "spin–orbit splittings at the band edges", "method": {"name": "r²SCAN with spin–orbit coupling", "program": "dft", "known_error": "In our tests on 11 semiconductors with no atom heavier than tellurium, r²SCAN's split-off energies were typically 5% under the measured ones (in Carrier and Wei, arXiv:cond-mat/0403409), while its gaps are usually too narrow, and its spin splittings have had only one test against measurement (Sakano et al., arXiv:1205.3005)."}, "notes": ["The bands, and so the gap, were made self-consistent with spin–orbit coupling, with no atom moved.", "The crystal has an inversion, which with time reversal keeps every level twofold, so no band's spins are split.", "Coordinates of k are in the reciprocal axes of the conventional cell.", "The remaining notes are on the crystal's structure and ground state.", "In a wide-gap oxide of Ti, V, Nb, Ta, Mo or W, the gap in r²SCAN is typically 0 to 15% below the measured edge of absorption, by our tests.", "With spin–orbit coupling a gap in r²SCAN is usually too narrow, so it needn't be nearer the real one than the gap without."], "values": {"r²SCAN_gap_without_the_coupling_eV": 3.47, "r²SCAN_gap_with_the_coupling_eV": 3.3, "valence_top_at": "near k = (0.33, 0.19, 0.02)", "conduction_bottom_at": "zone-boundary point k = (0.5, 0.5, 0)", "valence_spin_splitting_meV": 0, "valence_spin_splitting_coefficient_α_eV_Å": 0, "conduction_spin_splitting_meV": 0, "conduction_spin_splitting_coefficient_α_eV_Å": 0}, "structure": {"cell": {"a": 10.644, "c": 10.241}, "sites": [["Ac", "18f", 0.0494, 0.2557, 0.651], ["W", "3a", 0, 0, 0], ["O", "18f", 0.0391, 0.1699, 0.8961], ["O", "18f", 0.0401, 0.2287, 0.4061]], "relaxed_in": "r²SCAN", "starting_structure": "a calculated one from the Alexandria database"}, "ground_state": {"method": "r²SCAN", "program": "dft", "energy_above_hull_meV_per_atom": 11, "magnetic_order": "none"}, "notes_on_the_results": {"notes": ["Without the coupling, neither edge is a threefold level that lies clear of the other bands, so no split-off energy is given."]}, "run_times": {"this_property": ["r²SCAN+SOC single point with band energies (19 atoms, 54 k-points, with a search for the band edges over many further k-points): 21 min on 16 vCPUs (Intel Xeon)."]}}